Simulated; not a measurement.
{"formula": "C6H20Cl4N4", "space_group": "C2/m", "property": "refractive index and optical absorption", "method": {"name": "r²SCAN+rVV10 by independent particles, moved to HSE06's gap, without excitons, local fields, phonons or spin–orbit coupling", "program": "dft", "known_error": "In our tests on three crystals of molecules or rare-gas atoms the refractive index was 6 to 9% too high, partly because their relaxed cells are denser than the measured ones."}, "notes": ["Local fields, which are strong in a molecule or a molecular ion, would lower the index most along its bonds, and can halve the birefringence.", "The onsets rest on HSE06's gap, which is too narrow in such crystals, and leave out excitons, which lower a real edge and so take back much of that error, or reverse it. In our two tests, that gap lay 0.3 and 0.4 eV above the measured edge of absorption.", "Coordinates of k are in the reciprocal axes of the conventional cell.", "The remaining notes are on the crystal's structure and ground state.", "In a crystal of molecules, the gap in r²SCAN+rVV10 was typically 35 to 45% narrower than by G₀W₀ in our tests."], "structure": {"cell": {"a": 11.597, "b": 8.047, "c": 6.709, "beta": 101.55}, "sites": [["C", "4g", 0, 0.0835, 0], ["C", "8j", 0.1071, 0.1855, 0.085], ["H", "8j", 0.0255, 0.3276, 0.289], ["H", "8j", 0.1099, 0.1685, 0.4008], ["H", "8j", 0.1145, 0.2904, 0.9846], ["H", "8j", 0.1722, 0.3392, 0.3308], ["H", "8j", 0.189, 0.1161, 0.1057], ["N", "8j", 0.1016, 0.2588, 0.2886], ["Cl", "4i", 0.1726, 0, 0.6513], ["Cl", "4i", 0.385, 0, 0.2887]], "relaxed_in": "r²SCAN+rVV10", "starting_structure": "a measured one from the Crystallography Open Database"}, "values": {"refractive_index_at_long_wavelengths": 1.69, "electronic_permittivity": 2.86, "refractive_index_at_589_nm": 1.71, "refractive_index_at_589_nm_by_polarisation": {"at 20° from c": 1.66, "at 31° from a": 1.7, "along b": 1.78}, "birefringence_at_long_wavelengths": 0.106, "birefringence_at_589_nm": 0.118, "abbe_number": 45, "onset_of_direct_absorption_at_1_per_μm_eV": 5.35, "onset_above_band_gap_eV": 0.16, "onset_of_direct_absorption_at_10_per_μm_eV": 5.41, "direct_absorption_at_589_nm_per_μm": 0, "efficiency_of_an_ideal_solar_cell_0.5_μm_thick_by_direct_absorption_percent": 0.0}, "ground_state": {"method": "r²SCAN+rVV10", "program": "dft", "energy_above_hull_meV_per_atom": 119, "magnetic_order": "none"}, "notes_on_the_results": {"notes": ["Every transition is moved up by 1.04 eV, which makes the least direct gap 5.35 eV, as in HSE06. The band gap in HSE06 is 5.19 eV, and without phonons nothing is absorbed between the two.", "The transition across r²SCAN+rVV10's least direct gap, at a point near k = (0.23, 0, −0.33), is weak: its Kane energy 2|p|²/m is 0.17 eV, as a mean over polarisations. The first transition at that point whose mean Kane energy is 1 eV or more lies 2.04 eV higher. But absorption is strong just above that gap, so the transition across the least direct gap doesn't describe the edge.", "Some polarisation reaches 1 per μm at 5.35 eV, and at 5.79 eV all of them do, a spread of 0.44 eV. The first polarisation lies along b and the last at 41° from a, 90° apart.", "Up to 12 eV, the mean ε₂, smoothed by 0.1 eV, has peaks of 1.2 at 5.6 eV, 0.88 at 6.2 eV, 0.92 at 7.0 eV and 4.2 at 10.5 eV."]}, "run_times": {"this_property": ["HSE06 single point with band energies (34 atoms, 18 k-points, bands at 8 k-points): 14 s on 16 vCPUs (AMD EPYC).", "r²SCAN+rVV10 single point with independent-particle optics (34 atoms, 60 k-points, 124 bands, k·p interpolation between the k-points): 20 s on 16 vCPUs (AMD EPYC).", "r²SCAN+rVV10 single point with independent-particle optics (34 atoms, 60 k-points, 1 k-point for the optics, 51 empty bands): 12 s on 16 vCPUs (AMD EPYC).", "Together these used 12 vCPU-minutes."]}}